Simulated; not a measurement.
{"formula": "BiSBr", "space_group": "Pnma", "property": "relaxed structure and ground state", "method": {"name": "revPBE+D3", "program": "dft", "in_general": "The crystal is relaxed with density functional theory in a plane-wave PAW code, using revPBE+D3, with spin. That is revPBE, a GGA functional, with the D3(BJ) correction for dispersion forces. DFT starts from a learned potential's guess (PET-MAD or PET-OMat) where that lies near the starting structure, and from the starting structure too where the guess goes far. A few collinear magnetic orders are tried wherever a moment survives, and the relaxation keeps the starting symmetry unless such an order lowers it. All this is at 0 K, for perfectly ordered crystals, without zero-point energy, spin–orbit coupling or a Hubbard U.", "caveats": ["Spin–orbit coupling, which is left out, may narrow this gap. In our tests on 266 insulators with bismuth, pooled over methods from PBE and r²SCAN to hybrids and G₀W₀, it took 0.45 eV off the gap in the median, and up to 1.7."]}, "values": {"volume_Å3_per_atom": 26.05, "density_g_per_cm3": 6.82, "formation_energy_eV_per_atom": -0.629, "band_gap_eV": 1.92, "least_direct_gap_eV": 2.03, "magnetic_order": "none"}, "structure": {"cell": {"a": 8.088, "b": 4.048, "c": 9.548}, "sites": [["Bi", "4c", 0.1494, 0.25, 0.1312], ["S", "4c", 0.3349, 0.25, 0.4412], ["Br", "4c", 0.0046, 0.25, 0.6685]], "relaxed_in": "revPBE+D3", "starting_structure": "a calculated one from the Materials Project", "before_relaxation": {"space_group": "Pnma", "cell": {"a": 8.39, "b": 4.085, "c": 10.011}, "sites": [["Bi", "4c", 0.128, 0.25, 0.1326], ["S", "4c", 0.3347, 0.25, 0.4524], ["Br", "4c", 0.0126, 0.25, 0.6789]]}}, "notes_on_the_results": {"notes": ["Relaxed BiSBr: space group Pnma, 12 atoms in the primitive cell, 26.05 Å³ per atom, 6.82 g/cm³", "Neighbours: Bi has 4 S (1 at 2.64, 2 at 2.72 and 1 at 3.32 Å) and 4 Br (2 at 3.05 and 2 at 3.47 Å) [1 more Br at 4.05 Å]. S has 4 Bi (1 at 2.64, 2 at 2.72 and 1 at 3.32 Å). Br has 4 Bi (2 at 3.05 and 2 at 3.47 Å, the nearest two 83° apart).", "The strongest bonds, judged by their lengths, form chains, and the shortest contact between those is Bi–S at 3.32 Å.", "Formation energy: −0.629 eV per atom, from rhombohedral Bi (space group R-3m), orthorhombic S₈ (space group Fddd) and solid Br₂ (space group Cmce).", "Magnetism: no moments survive from a start with parallel spins.", "Band gap (revPBE+D3): 1.92 eV, indirect, from a point near k = (0, 0.19, 0) to a point near k = (0.25, 0, 0.33). The least direct gap is 2.03 eV, at a point near k = (0.25, 0, 0.33). Spin–orbit coupling, which is left out, may narrow this gap. In our tests on 266 insulators with bismuth, pooled over methods from PBE and r²SCAN to hybrids and G₀W₀, it took 0.45 eV off the gap in the median, and up to 1.7. Here k is in the reciprocal axes of the conventional cell."]}, "run_times": {"this_calculation": ["revPBE+D3 single point (12 atoms, 36 k-points, spin-polarised): 17 s on 4 vCPUs (Intel Xeon).", "revPBE+D3 relaxation (12 atoms, 36 k-points, 9 steps): 49 s on 4 vCPUs (Intel Xeon).", "revPBE+D3 relaxation (12 atoms, 126 k-points, 2 steps): 6 s on 16 vCPUs (AMD EPYC).", "revPBE+D3 single point with band energies, 3 runs (12 atoms, 36 k-points): from 9 s (bands at 15 k-points) to 22 s (bands at 69 k-points) on 4 vCPUs (Intel Xeon), summing to 46 s.", "s-dftd3, D3 dispersion energies at several volumes (12 atoms): 2 s on 4 vCPUs (AMD EPYC).", "Together these used 9.2 vCPU-minutes."]}}